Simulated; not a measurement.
{"title": "Selective deposition: the packing of a layer of SiMe₃(NMe₂) [(dimethylamino)trimethylsilane] on dried amorphous SiO₂, with strained, exposed Si and 1.4 free OH per nm²", "series": [{"series": "Selective deposition: a layer of SiMe₃(NMe₂) [(dimethylamino)trimethylsilane] on each surface", "what_changes": "the surface"}, {"series": "Selective deposition: a layer of each inhibitor on dried amorphous SiO₂, with strained, exposed Si and 1.4 free OH per nm²", "what_changes": "the inhibitor"}], "layer": "a layer of SiC₃H₉ and C₂H₆N from SiMe₃(NMe₂), held by Si–O bonds, in which each molecule has opened one of the face's own bonds", "equation": "SiMe₃(NMe₂) → SiC₃H₉* + C₂H₆N*", "notation": "A star marks what is bound to the surface. The bonds to the face that are named or listed are only those of each molecule's largest fragment.", "method": {"slab": "The slab was cut from a glass that the learned potential PET-MAD-S 1.6 quenched from the melt, and that r²SCAN+rVV10 relaxed to zero stress. Its lower part is held, and the cut bonds there are capped with H or OH. That potential chose which silanols to condense, and annealed the top, and r²SCAN+rVV10 then chose among several forms. For this record DFT relaxed all but the 34 held atoms of the slab's 95 (Si₂₉H₈O₅₈), in a periodic cell of 12.05 by 12.04 Å at 91° (1.45 nm²) that is 27.5 Å high.", "dft": "Plane-wave PAW DFT, with a cutoff of 540 eV (around which the plane waves fade out), the Γ point alone, Gaussian smearing of 0.01 eV and a dipole correction. Each gas is one molecule in a box, at the same cutoff. Structures were converged on r²SCAN+rVV10's own forces, nearly always to 0.04 eV/Å, and to 0.1 unless a doubt says otherwise, by our optimiser, in which a learned potential only chooses the next point. Each energy is then a single point with a search for lower electronic states, magnetic ones included. The values in HSE06-D3(BJ), optB88-vdW, rev-vdW-DF2 and ωB97M-V are such single points on r²SCAN+rVV10's structures, and not those methods' own minima or saddles.", "form": "Its form is the product of a first reaction on the clean face: scission of its Si–NMe₂ bond. Our rule on r²SCAN+rVV10's rates picked it as the likeliest to last, of the forms that were calculated. Each molecule adds across a bond of the face's, which opens. The first takes the best of those, which may be a strained one.", "search": "Molecules were added one at a time, from 167 starts in all, which the potential PET-MAD (PET-MAD-S 1.6, learned from r²SCAN without spin), with D3(BJ) added, relaxed and ranked. In that search each took the lowest site that was left, and the earlier ones kept theirs, though DFT may have preferred other sites at each coverage. The best were also annealed from 450 K with a second learned potential. At each listed coverage DFT took a few steps from the best few of each search, and relaxed the lowest. A lower packing may exist."}, "known_errors": ["This method's transition states missed our check against measurements: r²SCAN+rVV10 put 18 of 19, mostly of small molecules on silicon and metals, lower against the gas than experiments do, and was off by 0.38 eV on average (76% of their mean size, or 3.7 decades in a rate at 250 °C), and rev-vdW-DF2 by 0.30 eV (59%). A second check judged r²SCAN+rVV10's mean errors by pass marks that we fixed beforehand. Its measurements are mostly of small molecules, and its desorptions mostly of weakly bound ones, near 200 K. The 55 free-energy barriers to desorption from metals were 22% off, mostly too high, which passes, but is no better than guessing one value for all (rev-vdW-DF2 was 30% off, mostly too low, and misses). Without Au and Ag r²SCAN+rVV10's error is 32%, which would miss. The 31 on bare oxides and graphite were 18% off, which passes (rev-vdW-DF2 was 29% off, and misses). The 20 prefactors of desorption were 1.5 decades off, mostly too high, which only just passes, but is no better than guessing one value for all. The 16 free-energy barriers to a first reaction on metals were 26% off, mostly too low, which misses (rev-vdW-DF2 was 26% off, mostly too low, and misses). The 14 free-energy barriers to a layer's decomposition on metals were 51% off, mostly too high, which misses, and is no better than guessing one value for all (rev-vdW-DF2 was 50% off, and misses). The worst was four times too high, in a perfect layer that left its fragments no free site, and 3 more layers gave no value. The 10 chances that a precursor reacts at a collision were 4.2 decades off, too high in 8, which misses, and is no better than guessing one value for all (rev-vdW-DF2 was 4.0 decades off, too high in 8, and misses). About half of those references are our estimates from the dose that saturates a face, whereas the calculation is for its best site. The 12 chances that H₂ or CH₄ reacts at a collision with a metal were 1.6 decades off, too high in 12, which passes (rev-vdW-DF2 was 1.0 decades off, too high in 10, and passes). The 43 full layers' densities were 27% off, which misses. On metals the outcome was right for 42 of 43 molecules that react on heating, and 18 of 27 that leave whole, which misses. Another 5 of its slowest cases hadn't ended. No rate was checked for a precursor of Mo, Ru or Hf, on a native oxide, or for any precursor on a layer.", "Of 30 random early layers that were searched again, twice as hard and from another seed, 28 (nine on conductors) were compared in r²SCAN+rVV10, as the other two had since been given another form. The full layer's count changed in 10 (36%), by one molecule in seven and by two in three, so its density is rough. At the same coverage the mean energy of adding moved by 0.05 eV on average (4% of its mean size), either way. The first molecule's moved by over 0.1 eV in five, and by 0.69 eV (32%) at most.", "This is one patch of 1.5 nm² of one glass, whose sites differ from each other and from other patches'. It has strained small rings, and hollows about 5 Å deep. Its two silanols are a vicinal pair, with no hydrogen bond. One top Si is strongly flattened, and may be unusually reactive.", "Every molecule takes one form, that of the first on the clean face, and counts only if it lies about as close to the face as that. Later reactions, such as further bonds to the face or cross-links, are left out, as are the barriers to adding each molecule. The cell holds a whole number of molecules, so the density comes in steps of 0.69 per nm². A real layer has disorder and gaps that so small a cell can't show.", "Energies are electronic ones, extrapolated to no smearing, with no zero-point, thermal or entropy terms and no spin–orbit coupling. They hold for this slab and coverage, and the slab's size wasn't varied for this case.", "These are calculated steps on ideal slabs, and no forecast of whether or where a film grows, even where the methods agree. A rule that we built on such steps called 22 of 50 published cases of selective deposition rightly (44%), where always saying “no selectivity” gets 25.", "The dried SiO₂ slab isn't in its lowest form. The values here count from the slab as it was prepared, unless they say otherwise."], "doubts": ["Some of these results are doubtful; see the notes after them."], "coverages": {"about": "An energy of adding is the equation's, for each molecule that was added since the row before, and is negative where that is favourable. Heights are those of each molecule's top atom above the clean face's four highest heavy atoms. The hidden share and the widest opening (a circle's diameter) are of the molecules' van der Waals spheres, seen from straight above. The spacing is the mean distance to the nearest molecule's foot. Charges are Bader's, for each molecule's largest fragment. All but the energies are r²SCAN+rVV10's.", "in_order": [{"molecules": 0, "per_nm2": 0.0, "protons_on_the_face": {"O–H": 2}, "dipole_e_Å": -0.41, "levels_from_the_vacuum_eV": {"highest_filled": -8.0, "lowest_empty": -2.2}}, {"molecules": 1, "per_nm2": 0.7, "is": "the full layer", "energy_of_adding_eV": {"r²SCAN+rVV10": -3.64, "rev-vdW-DF2": -3.23, "optB88-vdW": -3.58, "HSE06-D3(BJ)": -3.79, "ωB97M-V": -3.63}, "bonds_to_the_face": {"Si–O": {"for_each_molecule": 1.0, "mean_Å": 1.65}}, "heights_Å": [3.1], "spacing_Å": 12.0, "hidden_share": 0.36, "widest_opening_Å": 7.0, "charge_e": 0.88, "protons_on_the_face": {"O–H": 2}, "dipole_e_Å": 0.05, "levels_from_the_vacuum_eV": {"highest_filled": -5.61, "lowest_empty": -1.42}}, {"molecules": 2, "per_nm2": 1.4, "is": "one more than the full layer", "bonds_to_the_face": {"Si–O": {"for_each_molecule": 1.0, "mean_Å": 1.68}}, "heights_Å": [2.9, 3.4], "spacing_Å": 4.7, "hidden_share": 0.65, "widest_opening_Å": 5.1, "charge_e": 0.86, "protons_on_the_face": {"O–H": 2}, "dipole_e_Å": 0.2, "levels_from_the_vacuum_eV": {"highest_filled": -5.43, "lowest_empty": -1.08}}]}, "full_layer": {"criterion": "By our own criterion the layer is full once further molecules would each gain over 1.0 eV less than the first, on average. That is, roughly and within bounds of our own, how much more weakly a molecule could bind and still be taken up and stay at 200 °C.", "molecules": 1, "per_nm2": 0.7, "count_by_each_method_among_the_listed_coverages": {"r²SCAN+rVV10": 1, "rev-vdW-DF2": 1, "optB88-vdW": 1, "HSE06-D3(BJ)": 1, "ωB97M-V": 1}}, "values": [{"quantity": "the energy of adding the first molecule", "eV": {"r²SCAN+rVV10": -3.64, "rev-vdW-DF2": -3.23, "optB88-vdW": -3.58, "HSE06-D3(BJ)": -3.79, "ωB97M-V": -3.63}, "agreement": "The slab's 5 methods with dispersion agree on the sign, and span 0.56 eV, or 15% of r²SCAN+rVV10's value."}], "structure": {"about": "The full layer as r²SCAN+rVV10 relaxed it, in Å, without the hydrogens on carbon. The vacuum lies along +z.", "cell_in_the_plane": [[12.05, 0.0], [-0.18, 12.04]], "molecules": ["Si 7.50 10.12 16.36; C 6.05 9.06 16.87; C 8.97 9.10 15.84; C 7.96 11.29 17.72; C 12.19 0.14 16.30; N 11.03 0.94 15.97; C 10.84 2.06 16.89"], "atoms_of_the_face_that_they_are_bonded_to": "Si 10.26 0.91 14.47; O 7.05 10.98 15.03"}, "notes_on_the_results": {"doubts": ["The layer that we call full hides 36% of the face, not counting the face's own groups, and has an opening 7.0 Å wide. One more molecule can be added, and only our criterion on its energy stops the layer there."]}, "run_times": ["search for a layer's packing with the learned potential PET-MAD and D3(BJ), 6 runs (108 to 161 atoms): 2 to 655 s each on 32 vCPUs (AMD EPYC, Intel Xeon).", "r²SCAN+rVV10 relaxation, with the learned potential PET-MAD choosing the steps, 2 runs (95 atoms): 52 to 135 s each on 16 vCPUs (AMD EPYC, Intel Xeon).", "r²SCAN+rVV10 single point, with a search for lower electronic states, 4 runs (95 to 139 atoms): 45 to 93 s each on 16 vCPUs (AMD EPYC, Intel Xeon).", "anneals by molecular dynamics, and relaxations with a learned potential, and not DFT, 2 runs (117 to 139 atoms): 152 to 173 s each on one shared H100.", "r²SCAN+rVV10 start of a relaxation, with the learned potential PET-MAD choosing the steps, 10 runs (117 to 139 atoms): 34 to 301 s each on 16 vCPUs (AMD EPYC, Intel Xeon).", "r²SCAN+rVV10 relaxation of a molecule in the DFT code, with the learned potential PET-MAD choosing the steps (22 atoms): 44 s on 8 vCPUs (AMD EPYC).", "r²SCAN+rVV10 single point of a molecule in the DFT code, with a search for lower electronic states (22 atoms): 49 s on 8 vCPUs (AMD EPYC).", "rev-vdW-DF2 single point, with a search for lower electronic states, 4 runs (95 to 139 atoms): 32 to 185 s each on 16 vCPUs (AMD EPYC, Intel Xeon).", "optB88-vdW single point, with a search for lower electronic states, 4 runs (95 to 139 atoms): 42 to 152 s each on 16 vCPUs (AMD EPYC, Intel Xeon).", "HSE06-D3(BJ) single point, with a search for lower electronic states, 4 runs (95 to 139 atoms): 131 to 670 s each on 16 vCPUs (AMD EPYC, Intel Xeon).", "ωB97M-V single point, with a search for lower electronic states, 4 runs (95 to 139 atoms): 500 to 1,343 s each on 16 vCPUs (AMD EPYC, Intel Xeon).", "rev-vdW-DF2 single point of a molecule in the DFT code, with a search for lower electronic states (22 atoms): 26 s on 8 vCPUs (AMD EPYC).", "optB88-vdW single point of a molecule in the DFT code, with a search for lower electronic states (22 atoms): 25 s on 8 vCPUs (AMD EPYC).", "HSE06-D3(BJ) single point of a molecule in the DFT code, with a search for lower electronic states (22 atoms): 11 s on one H200.", "ωB97M-V single point of a molecule in the DFT code, with a search for lower electronic states (22 atoms): 22 s on one H200."]}